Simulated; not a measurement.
{"formula": "Sc4MnRu5", "space_group": "P4/mmm", "property": "altermagnetism and spin splitting", "method": {"name": "r²SCAN", "program": "dft", "known_error": "Its classing of a given order agreed with a second analysis for all 137 antiferromagnets in our tests, so it is as sure as the calculated order and structure."}, "notes": ["In the calculated order, spins are opposed in half of the Mn–Mn pairs at 3.16 Å and in all at 4.46 Å. The real crystal's pattern can be another.", "The remaining notes are on the crystal's structure and ground state.", "r²SCAN can give a metal moments that are too large, or that the real one lacks, and can choose the wrong order."], "values": {"is_altermagnet": false, "largest_spin_moment_within_a_sphere_μB": 3.39}, "structure": {"cell": {"a": 3.156, "c": 15.758}, "sites": [["Sc", "2g", 0, 0, 0.1951], ["Sc", "2g", 0, 0, 0.3982], ["Mn", "1a", 0, 0, 0], ["Ru", "1d", 0.5, 0.5, 0.5], ["Ru", "2h", 0.5, 0.5, 0.0881], ["Ru", "2h", 0.5, 0.5, 0.2948]], "relaxed_in": "r²SCAN", "starting_structure": "a calculated one from the Alexandria database"}, "ground_state": {"method": "r²SCAN", "program": "dft", "energy_above_hull_meV_per_atom": 22, "magnetic_order": "antiferromagnetic"}, "notes_on_the_results": {"notes": ["It isn't an altermagnet, since a translation takes one spin's atoms to the other's, which makes the two spins' bands the same at every k-point. None of the orders that were searched is one."]}}